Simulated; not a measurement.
{"formula": "LaCrRuO6", "space_group": "P-1", "property": "infrared spectrum", "method": {"name": "r²SCAN+U (U = 1 eV on Cr), from the harmonic vibrations at Γ and the Born charges, with those charges from Berry phases, and with the electronic permittivity in HSE06", "program": "dft", "known_error": "In our tests of r²SCAN on 200 measured infrared and Raman lines of 41 crystals, half of the frequencies were within 1.6% and nine in ten within 7%, soft ones worst, but no intensity was compared with a measurement; none of those tests was on a magnet."}, "notes": ["In our tests HSE06's electronic permittivity was 5% below the measured one in MnO, and 7 to 25% below PBEsol+U's in four oxides.", "By symmetry, the optical modes are 24Ag, seen in Raman spectra alone; and 27Au, seen in infrared spectra alone.", "Only a few kinds of bond are examined in naming a mode's motion, so it may also stretch others.", "The lines are at their harmonic, transverse frequencies. Stability away from Γ wasn't calculated. Intensities are areas, averaged over directions and for a mole of the formula as it's written. A relative one has the largest as 100, and is null where symmetry forbids the line. Only the main shares of the kinetic energy are given.", "The remaining notes are on the crystal's structure and ground state.", "r²SCAN+U can choose the wrong magnetic order, or give one to a crystal that really has none.", "With a U, an order of the d orbitals can distort a crystal far more than it really does."], "caution": "Some of these results are doubtful; see the notes after them.", "structure": {"cell": {"a": 5.066, "b": 5.084, "c": 10.365, "alpha": 90.19, "beta": 90.73, "gamma": 119.14}, "sites": [["La", "1a", 0, 0, 0], ["La", "1b", 0, 0, 0.5], ["Cr", "2i", 0.3308, 0.6723, 0.2507], ["Ru", "2i", 0.3314, 0.6711, 0.7502], ["O", "2i", 0.0062, 0.3729, 0.3544], ["O", "2i", 0.0085, 0.6226, 0.147], ["O", "2i", 0.3673, 0.3684, 0.65], ["O", "2i", 0.3704, 0.3721, 0.1491], ["O", "2i", 0.3726, 0.0033, 0.8556], ["O", "2i", 0.3779, 0.9903, 0.3533]], "relaxed_in": "r²SCAN+U (U = 1 eV on Cr)", "starting_structure": "a calculated one from the Open Quantum Materials Database"}, "values": {"infrared_active_lines": 27, "strongest_line_cm-1": 408, "its_intensity_km_per_mol": 2446, "total_intensity_km_per_mol": 11360, "highest_polar_longitudinal_frequency_cm-1": 744, "lines": [{"frequency_cm-1": 84, "symmetry": "Au", "relative_intensity": 0, "raman_active": false, "kinetic_energy": "La 97%"}, {"frequency_cm-1": 84, "symmetry": "Ag", "relative_intensity": null, "raman_active": true, "kinetic_energy": "Ru 42%, O 37%, Cr 20%"}, {"frequency_cm-1": 85, "symmetry": "Ag", "relative_intensity": null, "raman_active": true, "kinetic_energy": "Ru 42%, O 37%, Cr 21%"}, {"frequency_cm-1": 87, "symmetry": "Au", "relative_intensity": 0, "raman_active": false, "kinetic_energy": "La 98%"}, {"frequency_cm-1": 112, "symmetry": "Au", "relative_intensity": 12, "raman_active": false, "kinetic_energy": "La 64%, O 18%"}, {"frequency_cm-1": 118, "symmetry": "Au", "relative_intensity": 12, "raman_active": false, "kinetic_energy": "La 58%, O 26%"}, {"frequency_cm-1": 120, "symmetry": "Au", "relative_intensity": 8, "raman_active": false, "kinetic_energy": "La 57%, O 28%"}, {"frequency_cm-1": 128, "symmetry": "Ag", "relative_intensity": null, "raman_active": true, "kinetic_energy": "Ru 47%, O 43%"}, {"frequency_cm-1": 172, "symmetry": "Au", "relative_intensity": 6, "raman_active": false, "kinetic_energy": "O 44%, La 24%, Cr 16%"}, {"frequency_cm-1": 178, "symmetry": "Au", "relative_intensity": 2, "raman_active": false, "kinetic_energy": "La 72%, O 15%"}, {"frequency_cm-1": 187, "symmetry": "Ag", "relative_intensity": null, "raman_active": true, "kinetic_energy": "Cr 51%, Ru 30%, O 19%"}, {"frequency_cm-1": 197, "symmetry": "Au", "relative_intensity": 0, "raman_active": false, "kinetic_energy": "O 80%"}, {"frequency_cm-1": 206, "symmetry": "Au", "relative_intensity": 0, "raman_active": false, "kinetic_energy": "O 66%, Ru 17%, Cr 16%"}, {"frequency_cm-1": 222, "symmetry": "Ag", "relative_intensity": null, "raman_active": true, "kinetic_energy": "O 90%"}, {"frequency_cm-1": 230, "symmetry": "Ag", "relative_intensity": null, "raman_active": true, "kinetic_energy": "O 92%"}, {"frequency_cm-1": 252, "symmetry": "Au", "relative_intensity": 13, "raman_active": false, "kinetic_energy": "O 73%"}, {"frequency_cm-1": 283, "symmetry": "Au", "relative_intensity": 0, "raman_active": false, "kinetic_energy": "O 96%"}, {"frequency_cm-1": 290, "symmetry": "Ag", "relative_intensity": null, "raman_active": true, "kinetic_energy": "O 73%, Cr 18%"}, {"frequency_cm-1": 296, "symmetry": "Au", "relative_intensity": 13, "raman_active": false, "kinetic_energy": "O 77%, Ru 22%"}, {"frequency_cm-1": 309, "symmetry": "Au", "relative_intensity": 11, "raman_active": false, "kinetic_energy": "O 81%"}, {"frequency_cm-1": 312, "symmetry": "Ag", "relative_intensity": null, "raman_active": true, "kinetic_energy": "O 77%, Ru 23%"}, {"frequency_cm-1": 314, "symmetry": "Ag", "relative_intensity": null, "raman_active": true, "kinetic_energy": "O 94%"}, {"frequency_cm-1": 324, "symmetry": "Ag", "relative_intensity": null, "raman_active": true, "kinetic_energy": "O 81%"}, {"frequency_cm-1": 354, "symmetry": "Au", "relative_intensity": 5, "raman_active": false, "kinetic_energy": "Cr 50%, Ru 25%, O 24%"}, {"frequency_cm-1": 358, "symmetry": "Ag", "relative_intensity": null, "raman_active": true, "kinetic_energy": "Cr 46%, O 29%, Ru 25%"}, {"frequency_cm-1": 367, "symmetry": "Au", "relative_intensity": 4, "raman_active": false, "kinetic_energy": "Cr 56%, Ru 25%, O 19%"}, {"frequency_cm-1": 371, "symmetry": "Ag", "relative_intensity": null, "raman_active": true, "kinetic_energy": "Cr 56%, Ru 23%, O 21%"}, {"frequency_cm-1": 408, "symmetry": "Au", "relative_intensity": 100, "raman_active": false, "kinetic_energy": "O 82%", "motion": "stretches Cr–O"}, {"frequency_cm-1": 428, "symmetry": "Ag", "relative_intensity": null, "raman_active": true, "kinetic_energy": "O 83%", "motion": "stretches Cr–O"}, {"frequency_cm-1": 448, "symmetry": "Au", "relative_intensity": 42, "raman_active": false, "kinetic_energy": "O 85%", "motion": "stretches Cr–O"}, {"frequency_cm-1": 462, "symmetry": "Au", "relative_intensity": 87, "raman_active": false, "kinetic_energy": "O 81%", "motion": "stretches Cr–O"}, {"frequency_cm-1": 462, "symmetry": "Ag", "relative_intensity": null, "raman_active": true, "kinetic_energy": "O 96%", "motion": "stretches Cr–O"}, {"frequency_cm-1": 475, "symmetry": "Ag", "relative_intensity": null, "raman_active": true, "kinetic_energy": "O 92%", "motion": "stretches Cr–O"}, {"frequency_cm-1": 476, "symmetry": "Au", "relative_intensity": 37, "raman_active": false, "kinetic_energy": "O 92%", "motion": "stretches Cr–O"}, {"frequency_cm-1": 484, "symmetry": "Au", "relative_intensity": 17, "raman_active": false, "kinetic_energy": "O 95%", "motion": "stretches Cr–O and Ru–O"}, {"frequency_cm-1": 484, "symmetry": "Ag", "relative_intensity": null, "raman_active": true, "kinetic_energy": "O 94%", "motion": "stretches Cr–O"}, {"frequency_cm-1": 487, "symmetry": "Ag", "relative_intensity": null, "raman_active": true, "kinetic_energy": "O 89%", "motion": "stretches Cr–O"}, {"frequency_cm-1": 515, "symmetry": "Au", "relative_intensity": 2, "raman_active": false, "kinetic_energy": "O 100%", "motion": "stretches Ru–O"}, {"frequency_cm-1": 529, "symmetry": "Ag", "relative_intensity": null, "raman_active": true, "kinetic_energy": "O 99%", "motion": "stretches Ru–O"}, {"frequency_cm-1": 548, "symmetry": "Au", "relative_intensity": 2, "raman_active": false, "kinetic_energy": "O 93%", "motion": "stretches Ru–O"}, {"frequency_cm-1": 562, "symmetry": "Ag", "relative_intensity": null, "raman_active": true, "kinetic_energy": "O 96%", "motion": "stretches Ru–O"}, {"frequency_cm-1": 564, "symmetry": "Au", "relative_intensity": 25, "raman_active": false, "kinetic_energy": "O 86%", "motion": "stretches Ru–O"}, {"frequency_cm-1": 568, "symmetry": "Au", "relative_intensity": 25, "raman_active": false, "kinetic_energy": "O 87%", "motion": "stretches Ru–O"}, {"frequency_cm-1": 581, "symmetry": "Au", "relative_intensity": 37, "raman_active": false, "kinetic_energy": "O 81%", "motion": "stretches Ru–O"}, {"frequency_cm-1": 584, "symmetry": "Ag", "relative_intensity": null, "raman_active": true, "kinetic_energy": "O 91%", "motion": "stretches Ru–O"}, {"frequency_cm-1": 593, "symmetry": "Ag", "relative_intensity": null, "raman_active": true, "kinetic_energy": "O 94%", "motion": "stretches Ru–O"}, {"frequency_cm-1": 630, "symmetry": "Au", "relative_intensity": 1, "raman_active": false, "kinetic_energy": "O 97%", "motion": "stretches Cr–O"}, {"frequency_cm-1": 638, "symmetry": "Ag", "relative_intensity": null, "raman_active": true, "kinetic_energy": "O 97%", "motion": "stretches Cr–O"}, {"frequency_cm-1": 686, "symmetry": "Au", "relative_intensity": 2, "raman_active": false, "kinetic_energy": "O 99%", "motion": "stretches Ru–O"}, {"frequency_cm-1": 699, "symmetry": "Ag", "relative_intensity": null, "raman_active": true, "kinetic_energy": "O 100%", "motion": "stretches Ru–O"}, {"frequency_cm-1": 711, "symmetry": "Ag", "relative_intensity": null, "raman_active": true, "kinetic_energy": "O 76%", "motion": "stretches Ru–O"}]}, "ground_state": {"method": "r²SCAN+U", "program": "dft", "energy_above_hull_meV_per_atom": 31, "magnetic_order": "antiferromagnetic", "kind_of_order_is_decided_in_this_method": false}, "notes_on_the_results": {"notes": ["The second strongest line, at 462 cm⁻¹, is 87% as strong as the strongest, so a small error could make them change places.", "The Born charges, as means over directions and each element's atoms, are 4.89 for La, 4.47 for Cr, 5.56 for Ru and −2.49 for O. A line's dipole needn't follow from the mean Born charges, since their principal values run from 3.72 to 6.34 for La, from 2.12 to 6.34 for Cr, from 3.44 to 6.78 for Ru and from −4.44 to −0.73 for O.", "The remaining notes are on the crystal's structure and ground state.", "The crystal's structure is within 0.1 Å of space group C2/c.", "The crystal's relaxation began in space group P-31c with 18 atoms in the primitive cell, and didn't keep that symmetry.", "The magnetic order is undecided, since the states that were compared may fill their orbitals differently.", "The crystal has moments on Ru, which has no U, and in our tests on such compounds the gap in r²SCAN+U was typically a third of HSE06's.", "The ground state leaves out spin–orbit coupling, which is strong on Ru, and can change or remove the moments, and with them the order and any gap."]}, "run_times": {"this_property": ["r²SCAN+U finite-difference Γ-point phonons with their ground state (36 atoms, 96 k-points, spin-polarised): 4.2 h on 16 vCPUs (Intel Xeon).", "r²SCAN+U single point with Berry-phase polarisation, 55 runs (36 atoms, 160 k-points, spin-polarised): 3.1 to 9.7 min each on 16 vCPUs, summing to 5.0 h.", "HSE06 single point (36 atoms, 24 k-points, spin-polarised): 39 min on 16 vCPUs (Intel Xeon).", "HSE06 DFPT permittivity and Born charges with their ground state (36 atoms, 24 k-points, further k-points of its own for the field's response, spin-polarised): 44 min on 32 vCPUs (Intel Xeon).", "Together these used 181 vCPU-hours."]}}